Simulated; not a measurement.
{"formula": "GeSb4Te7", "space_group": "P-3m1", "property": "point defect", "of": {"defect": "Te vacancy", "site": ["Te", "2d", "1/3", "2/3", 0.6533]}, "method": {"name": "HSE06 supercell at one k-point, with the atoms held where r²SCAN+rVV10 left them after a search in PBEsol, and corrected for its size", "program": "VASP 6.6.1, with our DFT code for the band gap and the permittivities, and pydefect 0.10.1 for the correction", "known_error": "Seven anion vacancies' levels were 0.5 eV from measured ones on average."}, "notes": ["The remaining notes are on the crystal's structure and ground state.", "Without spin–orbit coupling, a narrow gap in r²SCAN+rVV10 of a compound of Sb, Te, Hg or Tl can be too wide as well as too narrow.", "With spin–orbit coupling a gap in r²SCAN+rVV10 is usually too narrow, so it needn't be nearer the real one than the gap without."], "caution": "Some of these results are doubtful; see the notes after them.", "structure": {"cell": {"a": 4.27, "c": 24.055}, "sites": [["Ge", "1a", 0, 0, 0], ["Sb", "2d", "1/3", "2/3", 0.1528], ["Sb", "2d", "1/3", "2/3", 0.4176], ["Te", "1b", 0, 0, 0.5], ["Te", "2c", 0, 0, 0.2234], ["Te", "2d", "1/3", "2/3", 0.6533], ["Te", "2d", "1/3", "2/3", 0.9304]], "relaxed_in": "r²SCAN+rVV10", "starting_structure": "a calculated one from the Materials Project"}, "values": {"host_band_gap_eV": 0.51, "stable_charges": [0], "further_charges_may_be_stable": true, "transition_levels": []}, "ground_state": {"method": "r²SCAN+rVV10", "program": "our DFT code", "energy_above_hull_meV_per_atom": 2, "magnetic_order": "none"}, "notes_on_the_results": {"notes": ["Charges from +2 to 0 were calculated, in a supercell of 84 atoms whose images lie 11.3 Å apart. There, at one mean-value k-point, away from Γ, VASP relaxed nine defect structures with PBEsol, and then, with r²SCAN+rVV10, the best at each charge that the defect held. A relaxation stops, often at its first step in the second functional, once it is predicted to gain under 4 meV more in the first or 8 meV in the second, and that gain is counted. One that runs out of steps may have up to 50 meV left. The size correction (after Kumagai and Oba) uses a static permittivity taken as 33 to over 200 by axis. In our DFT code's perturbation theory with r²SCAN a polar vibration is too near zero in frequency to fix the permittivity, and that vibration is taken as real and very soft. That functional gives this crystal a direct gap of only 0.35 eV, so the permittivity is a rough one, from a coarse k-mesh that avoids the points of high symmetry. Of three sites it is on the one that is lowest at a charge of +2, by 0.18 and 0.21 eV in PBEsol. Its other charges were started only there, and on another site its levels may differ. Of the four sites that Te has, only three were calculated.", "VASP then ran HSE06 on one of the defect's structures and on the perfect cell, with the atoms held. Those are the states that were stable in r²SCAN or might become so, and the hybrid hasn't tested any other charge. The valence-band top is the perfect cell's highest level, moved by r²SCAN's step from its k-point to the true top, and the gap of 0.5 eV is HSE06's by our DFT code. Spin–orbit coupling is left out, and may narrow that gap by up to a few tenths of an eV.", "The defect is neutral at every Fermi level, with no level found in the gap. No positive state was found to be stable in the gap. No negative state was found to be stable in the gap.", "Counting from the valence-band top, the study from r²SCAN+rVV10's energies, in the same gap, has no level in the gap.", "At a charge of 0, its 3 nearest Sb (at first 3.00 Å away) move by up to 0.1 Å outwards and 0.2 Å inwards.", "No run was made at a negative charge, since the search stops where PBEsol shows no level of the defect's own for more electrons, so such a state isn't ruled out."]}, "run_times": {"this_property": ["Our DFT code, r²SCAN single point, 2 runs (12 atoms): 7 s (27 k-points) and 13 s (144 k-points) on 4 vCPUs (AMD EPYC).", "Our DFT code, r²SCAN single point with band energies, 2 runs (12 atoms, 144 k-points): 7 s (bands at 38 k-points) and 11 s (bands at 72 k-points) on 16 vCPUs (AMD EPYC).", "Our DFT code, r²SCAN single point with band energies, 4 runs (12 atoms): from 12 s (98 k-points, bands at 4 k-points) to 17 s (144 k-points, bands at 12 k-points) on 4 vCPUs (AMD EPYC), summing to 58 s.", "Our DFT code, HSE06 single point with band energies (12 atoms, 98 k-points, bands at 5 k-points): 3.9 min on 16 vCPUs (AMD EPYC).", "Our DFT code, r²SCAN DFPT permittivity and Born charges with their ground state (12 atoms, 25 k-points): 2.1 min on 16 vCPUs (AMD EPYC).", "Our DFT code, r²SCAN DFPT Γ-point phonons with their ground state (12 atoms, 25 k-points): 8.1 min on 16 vCPUs (AMD EPYC).", "pydefect, finite-size charge corrections, 7 runs: 3 to 4 s each on 4 vCPUs (AMD EPYC), summing to 25 s.", "Its runs, timed or not, include those on the perfect crystal, and the semilocal search for the defect's structures."]}}